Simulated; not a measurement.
{"material": "amorphous SiO₂/largely crystalline HfO₂ with an oxide layer of Sr, at 3.6×10¹⁴ cations/cm²", "family": "thinner and thicker dipole layers between amorphous silica and largely crystalline hafnia", "design": {"dopant": "Sr", "codopant": null, "share": 50, "cations": 4}, "added_cations_1e14_per_cm2": {"Sr": 3.63}, "method": "Learned potentials made this structure. NEP89 quenched the two films, and PET-MAD relaxed them, and then, with every mass set to 25 u, melted the middle of the stack at 5000 K, held it at 3200 K for 4.5 ps, cooled it to 1400 K in 9 ps and then to 100 K, and relaxed it. r²SCAN at 500 eV (PAW, Γ point, dipole correction) then relaxed it for up to 12 steps, towards 0.12 eV/Å. Atoms tagged 0 stayed where the potentials put them, and those tagged 2 moved as one body. The undoped stacks' and crystalline oxides' values were calculated beforehand in the DFT code, with the same PAW files. A threshold shift is the vacuum step of a blank, which is the same stack with a layer of HfO₂, less this stack's. The blank's layer has as many cations as this one. What HSE06 adds to the blank is taken from a blank with eight. No cell was tested for whether bonds still join the silica to the hafnia.", "check_against_measurements": "At this dose the method failed its check. With La, Al and Y, mean shifts from the blank were 0.165 V off, where predicting no shift gives 0.166, though the three came out in the measured order. From the stack with no layer, which wasn't the check's zero, they were 0.05 V off. The measured values were interpolated or scaled from other doses, and the other elements and quantities are unchecked at this one. Measured with Sr alone, in other stacks: the most negative of five caps of unknown dose (Kirsch et al., Applied Physics Letters, 2008), whose shifts were 0.25 to 0.6 V in size (Sivasubramani et al., VLSI Symposium 2007).", "limits": "There is no silicon channel, gate metal or fixed charge, and the layer was put at the interface by hand. The potentials have no explicit long-range electrostatics. PET-MAD's energies favour large dipoles more than r²SCAN's do, so it probably exaggerates differences between layers. The slab's free faces can set its gap. The melt's height is fixed by an assumed volume for each oxide, which the added thickness mostly repeats.", "note": "This is one small glass. Its step scatters from glass to glass by 0.6 to 1.2 V, depending on the layer, so only the mean of many is a prediction. A state's shares are as the DFT code divides it among the atoms, and another division would give other shares.", "zero_of_the_shifts": "The blank only adds HfO₂ to HfO₂, which should shift nothing, yet its vacuum step lies 0.21 ± 0.05 V from that of the stack with no layer, for an unknown cause. So the zero of these shifts is unsure by about that much, and those from the blank were mostly more negative than the measured ones.", "threshold_shift_of_all_cells_V": {"mean": -0.639, "standard_error": 0.076, "cells": 128, "mean_from_the_stack_with_no_layer": -0.425}, "r2SCAN": {"vacuum_step_hafnia_less_silica_eV": -0.55, "slab_gap_eV": 4.106, "highest_filled_state_shares": {"Si": 0.0, "O": 0.95, "Hf": 0.05, "Sr": 0.0}, "lowest_empty_state_shares": {"Si": 0.0, "O": 0.39, "Hf": 0.61, "Sr": 0.0}, "threshold_shift_V": -1.422, "largest_force_left_eV_per_angstrom": 0.119, "dopants": {"Sr": {"effective_coordination_number": 5.75, "oxygen_bond_angstrom": 2.554, "share_of_its_oxygens_on_Si": 0.57, "share_of_its_oxygens_on_Hf": 0.74}}, "Si_O_Si_bridges": 41, "oxygens_on_one_Si": 14, "O_O_bonds": 0}, "structure_from_the_learned_potentials": {"cell_angstrom": [10.5, 10.5, 28.0], "elements": "Si O O O O O Si Si Si O O Si O O O O Si O Si O O Si Si O O O Si O O Si O O Si Si O Si O Si O O Si Si Si O O O O O Si O O O O O O O O O Si O O O Si O Si O Si O O O Si O Hf Hf Hf O O O O O O O O O O O O Hf Hf Hf O O Hf Hf Hf O Hf Hf O Hf Hf O O O O O Hf O O O Hf Hf O Hf O O O Hf O Hf O O O O O O O O Hf O O O O O O Hf Hf Hf O Hf O O O O Sr O Sr O O Sr Sr O", "tags": "11100010111010010101100000010100011110001100100101010010101101101001010122221122211221111112112221212121112211112111221221111222221221212221112211111111", "positions_angstrom": [[7.734, 4.803, 11.037], [8.94, 5.249, 10.019], [4.137, 10.377, 9.593], [1.648, 9.165, 5.754], [3.771, 7.743, 5.376], [7.476, 1.032, 6.017], [4.007, 3.231, 12.617], [8.667, 5.42, 8.43], [6.865, 1.304, 15.391], [0.344, 0.904, 12.723], [7.298, 3.354, 10.303], [5.131, 8.196, 6.163], [10.383, 8.902, 11.945], [7.151, 5.95, 8.31], [3.136, 3.356, 7.32], [3.17, 5.836, 11.668], [9.757, 3.975, 6.408], [8.18, 4.31, 12.503], [4.71, 3.02, 7.292], [5.047, 3.169, 11.404], [1.924, 4.301, 9.589], [0.182, 9.459, 6.37], [2.316, 7.725, 6.073], [6.136, 0.165, 8.04], [9.752, 8.157, 6.033], [8.655, 4.036, 7.597], [6.038, 0.501, 6.48], [1.791, 10.006, 10.632], [9.465, 2.635, 5.603], [2.064, 4.751, 11.193], [4.958, 1.707, 6.354], [1.26, 6.576, 5.653], [10.224, 6.617, 6.218], [3.274, 9.396, 10.546], [4.078, 1.863, 13.431], [5.896, 2.554, 10.199], [4.299, 6.157, 15.778], [5.891, 5.716, 7.322], [1.317, 1.88, 8.621], [0.708, 3.971, 7.125], [5.746, 10.189, 9.541], [0.398, 5.716, 13.402], [0.189, 0.71, 8.78], [9.818, 6.382, 7.789], [9.744, 6.873, 13.468], [0.458, 9.828, 7.946], [9.933, 0.17, 5.654], [6.335, 0.97, 10.468], [9.016, 1.282, 6.371], [4.291, 4.472, 13.679], [6.062, 6.858, 6.148], [10.094, 0.52, 10.289], [9.345, 1.273, 7.991], [4.539, 5.926, 8.213], [3.446, 7.88, 9.965], [2.402, 7.455, 7.683], [6.526, 5.902, 10.885], [9.585, 5.311, 5.48], [0.485, 10.346, 11.542], [2.486, 3.373, 12.042], [4.741, 8.423, 7.734], [6.021, 0.092, 14.728], [9.139, 8.206, 12.728], [5.104, 2.772, 8.836], [6.478, 7.485, 11.352], [5.697, 9.625, 5.657], [1.774, 3.389, 8.19], [0.634, 5.185, 11.858], [5.662, 4.224, 6.722], [1.803, 6.296, 13.967], [3.788, 7.325, 8.49], [6.166, 8.753, 10.251], [4.38, 4.464, 22.184], [7.88, 9.717, 22.202], [6.13, 1.8, 21.087], [7.88, 0.685, 20.81], [2.632, 6.874, 18.88], [8.049, 7.744, 11.635], [6.131, 8.422, 22.571], [4.381, 3.211, 20.599], [7.883, 8.466, 20.617], [8.54, 3.585, 16.651], [1.089, 0.758, 16.56], [6.128, 5.612, 22.616], [6.126, 0.366, 22.623], [8.15, 8.18, 16.63], [7.949, 0.823, 16.527], [2.763, 9.584, 16.392], [4.814, 9.534, 18.767], [3.711, 6.596, 13.566], [5.922, 7.301, 18.895], [4.38, 0.684, 20.802], [8.347, 4.073, 14.709], [7.909, 2.274, 17.965], [4.379, 9.719, 22.199], [0.879, 0.685, 20.803], [0.88, 4.466, 22.189], [4.99, 4.27, 15.669], [4.382, 8.464, 20.615], [4.247, 10.318, 13.726], [7.878, 4.464, 22.187], [6.781, 5.163, 15.032], [2.63, 0.368, 22.62], [9.989, 9.651, 18.318], [9.646, 7.17, 18.977], [3.434, 3.059, 16.232], [2.631, 7.054, 21.096], [9.626, 3.172, 22.562], [6.655, 9.927, 18.647], [9.611, 1.782, 18.894], [4.248, 2.434, 17.995], [0.914, 8.023, 18.47], [9.633, 8.425, 22.572], [4.374, 6.45, 17.936], [6.098, 2.085, 18.893], [2.211, 9.677, 18.548], [7.88, 5.94, 20.804], [9.629, 1.803, 21.091], [4.3, 8.403, 17.206], [9.631, 7.056, 21.097], [2.632, 5.613, 22.617], [4.186, 0.456, 17.416], [1.258, 8.281, 16.511], [2.59, 0.103, 14.686], [2.538, 1.938, 18.956], [2.631, 3.173, 22.555], [0.875, 3.212, 20.605], [9.631, 0.368, 22.624], [2.63, 1.802, 21.085], [7.879, 3.213, 20.602], [4.929, 4.517, 17.76], [9.63, 5.613, 22.617], [0.881, 5.937, 20.803], [10.337, 4.478, 14.327], [0.88, 8.463, 20.615], [8.192, 8.622, 18.468], [0.88, 9.719, 22.198], [6.13, 7.055, 21.095], [6.128, 3.17, 22.556], [0.878, 0.801, 18.468], [5.525, 7.444, 12.663], [6.015, 2.452, 16.2], [4.381, 5.938, 20.798], [2.63, 8.425, 22.569], [9.804, 9.692, 15.649], [7.731, 2.149, 14.251], [6.507, 7.908, 15.034], [3.873, 9.504, 12.011], [8.43, 9.175, 13.766], [1.656, 2.304, 14.62], [8.527, 1.704, 11.975], [3.917, 8.462, 14.569]]}, "structure_after_r2SCAN": {"cell_angstrom": [10.5, 10.5, 28.0], "elements": "Si O O O O O Si Si Si O O Si O O O O Si O Si O O Si Si O O O Si O O Si O O Si Si O Si O Si O O Si Si Si O O O O O Si O O O O O O O O O Si O O O Si O Si O Si O O O Si O Hf Hf Hf O O O O O O O O O O O O Hf Hf Hf O O Hf Hf Hf O Hf Hf O Hf Hf O O O O O Hf O O O Hf Hf O Hf O O O Hf O Hf O O O O O O O O Hf O O O O O O Hf Hf Hf O Hf O O O O Sr O Sr O O Sr Sr O", "tags": "11100010111010010101100000010100011110001100100101010010101101101001010122221122211221111112112221212121112211112111221221111222221221212221112211111111", "positions_angstrom": [[7.754, 4.708, 10.998], [8.957, 5.214, 10.004], [4.126, 10.336, 9.527], [1.648, 9.165, 5.754], [3.771, 7.743, 5.376], [7.476, 1.032, 6.017], [4.045, 3.148, 12.526], [8.667, 5.42, 8.43], [6.962, 1.189, 15.348], [0.26, 0.759, 12.77], [7.365, 3.264, 10.218], [5.131, 8.196, 6.163], [10.395, 8.777, 11.84], [7.151, 5.95, 8.31], [3.136, 3.356, 7.32], [3.192, 5.772, 11.61], [9.757, 3.975, 6.408], [8.207, 4.184, 12.446], [4.71, 3.02, 7.292], [5.144, 3.153, 11.371], [1.93, 4.307, 9.548], [0.182, 9.459, 6.37], [2.316, 7.725, 6.073], [6.136, 0.165, 8.04], [9.752, 8.157, 6.033], [8.655, 4.036, 7.597], [6.038, 0.501, 6.48], [1.877, 9.988, 10.781], [9.465, 2.635, 5.603], [2.095, 4.686, 11.152], [4.958, 1.707, 6.354], [1.26, 6.576, 5.653], [10.224, 6.617, 6.218], [3.333, 9.375, 10.555], [4.181, 1.785, 13.333], [5.944, 2.5, 10.157], [4.339, 6.009, 15.64], [5.891, 5.716, 7.322], [1.317, 1.88, 8.621], [0.708, 3.971, 7.125], [5.737, 10.131, 9.516], [0.416, 5.62, 13.346], [0.189, 0.71, 8.78], [9.818, 6.382, 7.789], [9.738, 6.752, 13.357], [0.458, 9.828, 7.946], [9.933, 0.17, 5.654], [6.326, 0.908, 10.45], [9.016, 1.282, 6.371], [4.284, 4.382, 13.581], [6.062, 6.858, 6.148], [10.152, 0.47, 10.291], [9.345, 1.273, 7.991], [4.539, 5.926, 8.213], [3.434, 7.856, 9.969], [2.402, 7.455, 7.683], [6.523, 5.781, 10.849], [9.585, 5.311, 5.48], [0.487, 10.25, 11.561], [2.537, 3.27, 11.921], [4.741, 8.423, 7.734], [6.132, -0.015, 14.65], [9.136, 8.075, 12.598], [5.104, 2.772, 8.836], [6.488, 7.384, 11.271], [5.697, 9.625, 5.657], [1.774, 3.389, 8.19], [0.661, 5.074, 11.815], [5.662, 4.224, 6.722], [1.811, 6.23, 13.898], [3.788, 7.325, 8.49], [6.172, 8.672, 10.168], [4.417, 4.16, 21.942], [7.917, 9.412, 21.96], [6.167, 1.496, 20.846], [7.917, 0.38, 20.568], [2.637, 6.62, 18.669], [8.075, 7.624, 11.474], [6.168, 8.118, 22.33], [4.418, 2.907, 20.358], [7.92, 8.162, 20.375], [8.57, 3.512, 16.611], [1.08, 0.556, 16.364], [6.165, 5.307, 22.375], [6.164, 0.061, 22.382], [8.236, 7.961, 16.416], [8.016, 0.722, 16.498], [2.794, 9.367, 16.176], [4.777, 9.436, 18.59], [3.727, 6.492, 13.52], [6.068, 6.925, 18.686], [4.417, 0.38, 20.56], [8.399, 3.971, 14.677], [7.96, 2.207, 17.937], [4.416, 9.414, 21.957], [0.916, 0.381, 20.561], [0.917, 4.161, 21.948], [5.02, 4.102, 15.535], [4.419, 8.159, 20.374], [4.36, 10.271, 13.664], [7.915, 4.16, 21.946], [6.803, 5.024, 14.928], [2.667, 0.064, 22.378], [10.021, 9.403, 18.141], [9.683, 6.898, 18.736], [3.45, 2.902, 16.07], [2.668, 6.75, 20.855], [9.663, 2.868, 22.321], [6.643, 9.613, 18.448], [9.668, 1.558, 18.702], [4.273, 2.255, 17.824], [0.938, 7.77, 18.234], [9.67, 8.12, 22.331], [4.435, 6.251, 17.805], [6.109, 1.787, 18.703], [2.245, 9.436, 18.328], [7.917, 5.635, 20.562], [9.666, 1.498, 20.85], [4.326, 8.203, 17.098], [9.668, 6.751, 20.856], [2.669, 5.309, 22.375], [4.21, 0.282, 17.181], [1.266, 8.094, 16.275], [2.663, 0.016, 14.532], [2.57, 1.672, 18.738], [2.668, 2.868, 22.313], [0.912, 2.908, 20.364], [9.668, 0.063, 22.382], [2.667, 1.497, 20.844], [7.916, 2.908, 20.36], [4.961, 4.307, 17.605], [9.667, 5.308, 22.376], [0.918, 5.633, 20.562], [10.384, 4.383, 14.278], [0.917, 8.159, 20.374], [8.218, 8.359, 18.264], [0.917, 9.415, 21.956], [6.168, 6.751, 20.854], [6.166, 2.866, 22.315], [0.9, 0.544, 18.265], [5.554, 7.346, 12.592], [6.046, 2.326, 16.076], [4.418, 5.633, 20.557], [2.667, 8.121, 22.328], [9.804, 9.548, 15.482], [7.848, 2.039, 14.224], [6.512, 7.728, 14.951], [4.122, 9.493, 11.921], [8.399, 9.04, 13.615], [1.645, 2.17, 14.556], [8.514, 1.61, 11.947], [3.934, 8.377, 14.487]]}, "run_times": ["melt and quench of 2 cells with the learned potential PET-MAD, 64 runs (152 atoms): 2,214 to 6,472 s each on 4 vCPUs (AMD EPYC, Intel Xeon).", "r²SCAN relaxation, 128 runs (152 atoms): 79 to 532 s each on 16 vCPUs (AMD EPYC, Intel Xeon).", "HSE06 single point, 4 runs (152 atoms): 392 to 471 s each on 16 vCPUs (AMD EPYC)."]}